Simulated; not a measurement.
{"formula": "Mg2CoIrGe2", "space_group": "Ibam", "property": "magnetic ground state among collinear orders", "method": {"name": "r²SCAN", "program": "dft", "known_error": "On metals of V to Ni other than oxides and halides in our tests, it told rightly whether a magnet has a net moment or is an antiferromagnet in 82 of 96, made strong magnets' net moments 14% too large on average, and gave moments to 13 of 22 that have no magnetic order. Its competing phases and elements may have used any of our builds. Put on one zero, their energies agreed within 0.13 meV per atom in nine of ten, but about one magnetic run in fifty ended in another state."}, "notes": ["The moments are spins alone, and a site's is that within a sphere whose radius is about 0.4 of its atom's shortest bond.", "The values with spin–orbit coupling rest on a further run, with no atom moved and the spins started along c. All the others leave it out.", "r²SCAN puts the magnetic metals Cr, Fe and Co too low in energy beside many of their compounds, so one that has been made can seem unstable, most of all where that element is among its competing phases.", "Plain r²SCAN's moments in the antiferromagnetic metals that we tested were about right where the measured ones are large, but 1 to 2 μB too high where those are about 2 μB or less. Plain r²SCAN also gives moments, small or large, to many metals that have no magnetic order."], "caution": "Some of these results are doubtful; see the notes after them.", "values": {"magnetic_order": "antiferromagnetic", "kind_of_order_is_decided_in_this_method": false, "net_moment_μB_per_formula_unit": 0.0, "site_moments_μB": {"Co": [0.6, -0.6]}, "with_spin_orbit": {"sizes_of_spin_moments_μB": {"Co": 0.61}}, "without_it_on_the_same_k_points": {"sizes_of_spin_moments_μB": {"Co": 0.6}}, "list_of_orders": [{"order": "the ground state's order (spins opposed in none of the Co–Co pairs at 2.87 Å, all at 5.63 Å and half at 6.68 Å)", "energy_meV_per_magnetic_atom": -4.5}, {"order": "parallel spins", "energy_meV_per_magnetic_atom": 0}, {"order": "spins opposed in none of the Co–Co pairs at 2.87 Å, none at 5.63 Å and all at 6.68 Å", "energy_meV_per_magnetic_atom": 1.4}, {"order": "spins opposed in all of the Co–Co pairs at 2.87 Å, all at 5.63 Å and half at 6.68 Å", "energy_meV_per_magnetic_atom": 26}]}, "structure": {"cell": {"a": 5.635, "b": 12.123, "c": 5.731}, "sites": [["Mg", "8j", 0.2465, 0.3425, 0], ["Co", "4a", 0, 0, 0.25], ["Ir", "4b", 0.5, 0, 0.25], ["Ge", "8j", 0.2309, 0.1152, 0]], "relaxed_in": "r²SCAN", "starting_structure": "a calculated one from the Alexandria database"}, "ground_state": {"method": "r²SCAN", "program": "dft", "energy_above_hull_meV_per_atom": 46}, "notes_on_the_results": {"notes": ["By their coarse meshes of k-points, the list's energies can be several meV off.", "The magnetic order is undecided, since the lowest states are too close to rank with confidence. One of them has a net moment of 0.4 μB per formula unit, and the values are for another. Spins are parallel out to 2.87 Å, and opposed in all of the Co–Co pairs at 5.63 Å and in none at 5.73 Å. The spins form alternating (110) layers, 5.1 Å apart.", "This is the lowest state found from nine collinear starts. The list's distances and energies, per Co, are from rougher runs with fewer k-points, on the structure relaxed from parallel spins. With the full k-points, and relaxed only where that promised a gain, this state lies 3.3 meV per Co below parallel spins. Relaxing this order promised next to no gain, so its structure is the one to which the parallel start relaxed. The list leaves out further states, from +30 up."]}}